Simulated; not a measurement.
{"formula": "Na2SrV3O9", "space_group": "P2_1/c", "property": "orbital make-up of the electronic states", "method": {"name": "r²SCAN+U (U = 1 eV on V), with Löwdin's projections of the states", "program": "our DFT code", "known_error": "In our tests on eleven compounds of Cr to Ni, VASP's U, which acts on other orbitals than our DFT code's, gave the d states 1 to 9 points more of the valence edge, in one made the lowest empty state another band's, and moved the d states' centre up by up to 0.4 eV and the anion's p down by up to 0.6 in the five where those were compared, while another choice of orbitals often changes a share by 10 to 60% of itself."}, "notes": ["Our DFT code projects the states on free atoms' orbitals, made orthogonal by Löwdin's method, and our own script averages over energy, so counts and shares are approximate.", "A shell's centre is the mean energy of the middle 80% of its filled states, over all its element's atoms, and its marks are the means around their 10% and 90% points. Its count includes its share of the bonds, so a formally empty shell has one too.", "What a shell has below the lowest energy that is counted, as in the 2s bands of N, O and F, is left out, so its count can be short.", "Energies are from the valence-band top, and states are counted down to −12 eV. A shell may have gaps between its marks, so its centre is a mean and needn't be a level. Weight in a distant band can pull a mark far out, and the centre too.", "The U lowers the filled states of the shell that it acts on and raises the empty ones, so these figures depend on its size.", "The shares of the highest filled and the lowest empty state are means over any states that are degenerate with them. Those within 0.3 eV can differ, since a flatter band nearby can outweigh that state.", "The rest of the states lies in shells that aren't named, such as most elements' outer s, or in no orbital, as between the atoms. Most metals' empty p shells aren't projected on, so their neighbours' counts and shares take in part of that weight.", "The empty d shell of Sr is projected on for the shares, and not for the counts.", "The d shell of Sr is wide enough to take in part of the neighbours' states, so its weight in the filled states can be too high.", "The remaining notes are on the crystal's structure and ground state.", "r²SCAN+U can choose the wrong magnetic order, or give one to a crystal that really has none.", "A U can give moments to a compound with one d electron that really has none, as it does the metal SrVO₃, and VO₂, whose ions really pair."], "caution": "The crystal's structure or ground state is in some doubt; see the notes after the results.", "structure": {"cell": {"a": 5.406, "b": 14.864, "c": 10.11, "beta": 97.79}, "sites": [["Na", "4e", 0.2358, 0.2081, 0.03], ["Na", "4e", 0.2486, 0.5659, 0.478], ["Sr", "4e", 0.2592, 0.6138, 0.0295], ["V", "4e", 0.2078, 0.0488, 0.2948], ["V", "4e", 0.2117, 0.7378, 0.7542], ["V", "4e", 0.294, 0.0993, 0.7169], ["O", "4e", 0.0327, 0.0148, 0.6467], ["O", "4e", 0.0368, 0.1918, 0.6718], ["O", "4e", 0.1747, 0.0609, 0.1296], ["O", "4e", 0.188, 0.7174, 0.59], ["O", "4e", 0.2488, 0.1428, 0.3875], ["O", "4e", 0.2471, 0.6515, 0.2765], ["O", "4e", 0.3472, 0.089, 0.8781], ["O", "4e", 0.4784, 0.5138, 0.8503], ["O", "4e", 0.4805, 0.6883, 0.8407]], "relaxed_in": "r²SCAN+U (U = 1 eV on V)", "starting_structure": "a measured one from the Crystallography Open Database"}, "values": {"filled_shells": {"V 3d": {"electrons_per_atom": 3.0, "centre_eV": -4.29, "lower_mark_eV": -5.3, "upper_mark_eV": -1.6}, "O 2p": {"electrons_per_atom": 4.9, "centre_eV": -3.5, "lower_mark_eV": -5.2, "upper_mark_eV": -2.0}}, "shares_within_0.3_eV_of_the_valence_band_top_percent": {"V 3d": 76, "O 2p": 21, "Sr 4d": 1, "the rest": 2}, "shares_within_0.3_eV_of_the_conduction_band_bottom_percent": {"V 3d": 75, "O 2p": 19, "Sr 4d": 1, "the rest": 5}, "shares_of_the_highest_filled_state_percent": {"V 3d": 74, "O 2p": 23, "Sr 4d": 1, "the rest": 2}, "shares_of_the_lowest_empty_state_percent": {"V 3d": 77, "O 2p": 18, "Sr 4d": 1, "the rest": 4}}, "ground_state": {"method": "r²SCAN+U", "program": "our DFT code", "energy_above_hull_meV_per_atom": 0, "magnetic_order": "antiferromagnetic"}, "notes_on_the_results": {"notes": ["The remaining notes are on the crystal's structure and ground state.", "The electrons with a U may settle in several states, and this is the lowest that a search found in this cell."]}, "run_times": {"this_property": ["Our DFT code, r²SCAN+U single point with density of states, 2 runs (120 atoms, 3×3×3 k-mesh, 144-point k-mesh for the density of states, spin-polarised): 27 min each on 32 vCPUs (AMD EPYC).", "Of these, the runs added for the analysis of the shells (methods run: r²SCAN+U) used 14 vCPU-hours.", "Of these, the runs added for the analysis of the band edges (methods run: r²SCAN+U) used 15 vCPU-hours.", "A calculation may also rest on runs that weren't added for it."]}}